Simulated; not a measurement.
{"formula": "ScZrAu2Ga2", "space_group": "P-6m2", "property": "relaxed structure and formation energy", "method": {"name": "r²SCAN", "program": "our DFT code", "known_error": "On alloys and other crystals with few anions or none in our tests, it missed measured formation enthalpies by 0.05 eV per atom and volumes by 1.5% on average. Its competing phases and elements may have used any of our builds. Put on one zero, their energies agreed within 0.13 meV per atom in nine of ten, but about one magnetic run in fifty ended in another state."}, "notes": ["A learned potential took the relaxation's first steps, and DFT finished it. No distortion of lower symmetry was looked for, except any that an order of spins or orbitals brings, so the crystal may be unstable against one.", "The values with spin–orbit coupling rest on a further run, with no atom moved. All the others leave it out. In our tests on six compounds, our DFT code and VASP differed by 0.01 eV per atom on average in the coupling's effect on the formation energy.", "The hull is built from a list of measured and predicted phases of these elements, in the same method. Most of those were relaxed by a learned potential and then loosely by DFT, which in a few left the potential's cell as it was.", "In our tests the cohesive energies of 22 transition metals missed by 0.4 eV per atom on average, and a compound carries its elements' errors in proportion.", "The states at the Fermi level are averaged over about 0.1 eV.", "Our list of phases has no other structure of this formula, so none was compared."], "structure": {"cell": {"a": 4.389, "c": 6.606}, "sites": [["Sc", "1a", 0, 0, 0], ["Zr", "1b", 0, 0, 0.5], ["Au", "2h", "1/3", "2/3", 0.2761], ["Ga", "2i", "2/3", "1/3", 0.2128]], "relaxed_in": "r²SCAN", "before_relaxation": {"source": "a calculated one from the Open Quantum Materials Database", "space_group": "P-6m2", "cell": {"a": 4.437, "c": 6.595}, "sites": [["Sc", "1a", 0, 0, 0], ["Zr", "1b", 0, 0, 0.5], ["Au", "2h", "1/3", "2/3", 0.2722], ["Ga", "2i", "2/3", "1/3", 0.2156]]}}, "values": {"formation_energy_eV_per_atom": -0.723, "energy_above_hull_meV_per_atom": 35, "cohesive_energy_eV_per_atom": 4.43, "band_gap_eV": 0.0, "states_at_fermi_level_per_eV_per_atom": 0.63, "unenhanced_sommerfeld_coefficient_mJ_per_K2_per_mol_of_atoms": 1.47, "density_g_per_cm3": 10.09, "volume_Å3_per_atom": 18.37, "magnetic_order": "none", "formation_energy_with_spin_orbit_eV_per_atom": -0.753, "band_gap_with_spin_orbit_eV": 0.0, "states_at_fermi_level_with_spin_orbit_per_eV_per_atom": 0.6, "dimensions_of_bonding": 3, "is_polar": false, "nearest_neighbours_Å": {"Au–Ga": 2.57, "Sc–Ga": 2.9, "Zr–Au": 2.93}, "neighbours": {"Sc": "6 Ga at 2.90 Å, 6 Au at 3.12 Å and 2 Zr at 3.30 Å", "Zr": "6 Au at 2.93 Å, 6 Ga at 3.17 Å and 2 Sc at 3.30 Å", "Au": "3 Ga at 2.57 Å, 3 Zr at 2.93 Å, 1 Au at 2.96 Å and 3 Sc at 3.12 Å", "Ga": "3 Au at 2.57 Å, 1 Ga at 2.81 Å, 3 Sc at 2.90 Å and 3 Zr at 3.17 Å"}, "lowest_mixture_of_other_formulas": [{"formula": "ScAu2", "space_group": "I4/mmm", "share_of_atoms": 0.5, "formation_energy_eV_per_atom": -0.874, "structure_is_from": "the Materials Project"}, {"formula": "ZrGa2", "space_group": "Imma", "share_of_atoms": 0.5, "formation_energy_eV_per_atom": -0.642, "structure_is_from": "our own calculations"}], "energy_above_that_mixture_meV_per_atom": 35}, "notes_on_the_results": {"notes": ["The formation energy is relative to hcp Sc (ferromagnetic in r²SCAN, unlike the real metal; the moments lower that metal by about 40 meV per Sc atom), ω-Zr (lower in r²SCAN than its usual form), fcc Au and α-Ga.", "The ZrGa₂ in the mixture lies 26 meV per atom below a measured form, which is in space group Cmmm (COD 1522709).", "No lower state came from starting with parallel or opposed spins."]}, "run_times": {"relaxation_and_ground_state": ["The learned potential PET-MAD, first guess at the structure, which DFT may not use (6 atoms): 10 s on 4 vCPUs (AMD EPYC).", "Our DFT code, r²SCAN single point, 8 runs: from 7 s (6 atoms, 384 k-points, light settings) to 32 s (12 atoms, 192 k-points, spin-polarised, light settings) on 4 vCPUs (Intel Xeon), summing to 2.2 min.", "Our DFT code, r²SCAN single point, 2 runs (12 atoms, spin-polarised, light settings): 13 s (192 k-points) and 14 s (256 k-points) on 16 vCPUs (AMD EPYC).", "Our DFT code, r²SCAN relaxation (6 atoms, 486 k-points, 6 steps): 29 s on 4 vCPUs (Intel Xeon).", "Our DFT code, r²SCAN single point with band energies (6 atoms, 486 k-points, bands at 174 k-points): 48 s on 4 vCPUs (Intel Xeon).", "Our DFT code, r²SCAN single point with density of states (6 atoms, 245 k-points, 1,960-point k-mesh for the density of states): 11 s on 4 vCPUs (AMD EPYC).", "Our DFT code, r²SCAN+SOC single point with density of states (6 atoms, 245 k-points, 1,960-point k-mesh for the density of states): 37 s on 16 vCPUs (Intel Xeon).", "Together these used 33 vCPU-minutes."]}}